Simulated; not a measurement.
{"formula": "Sr8Ca2La", "space_group": "C2/m", "property": "relaxed structure and formation energy", "method": {"name": "r²SCAN", "program": "dft", "known_error": "On alloys and other crystals with few anions or none in our tests, it missed measured formation enthalpies by 0.05 eV per atom and volumes by 1.5% on average. Its competing phases and elements may have used any of our builds. Put on one zero, their energies agreed within 0.13 meV per atom in nine of ten, but about one magnetic run in fifty ended in another state."}, "notes": ["A learned potential took the relaxation's first steps, and DFT finished it. No distortion of lower symmetry was looked for, except any that an order of spins or orbitals brings, so the crystal may be unstable against one.", "The hull is built from a list of measured and predicted phases of these elements, in the same method. Most of those were relaxed by a learned potential and then loosely by DFT, which in a few left the potential's cell as it was.", "The states at the Fermi level are averaged over about 0.1 eV.", "A label such as Sr1 counts that element's sites, in the structure's order.", "Our list of phases has no other structure of this formula, so none was compared.", "r²SCAN can give a metal moments that are too large, or that the real one lacks, and can choose the wrong order."], "caution": "Some of these results are doubtful; see the notes after them.", "structure": {"cell": {"a": 21.525, "b": 5.885, "c": 9.449, "beta": 105.33}, "sites": [["Sr", "4i", 0.0932, 0, 0.4488], ["Sr", "4i", 0.1793, 0, 0.9095], ["Sr", "4i", 0.3642, 0, 0.8161], ["Sr", "4i", 0.4547, 0, 0.2639], ["Ca", "4i", 0.2719, 0, 0.3677], ["La", "2a", 0, 0, 0]], "relaxed_in": "r²SCAN", "before_relaxation": {"source": "a calculated one from the Alexandria database", "space_group": "C2/m", "cell": {"a": 20.888, "b": 5.978, "c": 9.198, "beta": 105.61}, "sites": [["Sr", "4i", 0.093, 0, 0.4503], ["Sr", "4i", 0.18, 0, 0.9116], ["Sr", "4i", 0.3633, 0, 0.8152], ["Sr", "4i", 0.4547, 0, 0.2652], ["Ca", "4i", 0.2725, 0, 0.3666], ["La", "2a", 0, 0, 0]]}}, "values": {"formation_energy_eV_per_atom": 0.049, "energy_above_hull_meV_per_atom": 55, "cohesive_energy_eV_per_atom": 1.99, "band_gap_eV": 0.0, "states_at_fermi_level_per_eV_per_atom": 0.95, "unenhanced_sommerfeld_coefficient_mJ_per_K2_per_mol_of_atoms": 2.24, "density_g_per_cm3": 2.65, "volume_Å3_per_atom": 52.47, "magnetic_order": "antiferromagnetic", "kind_of_order_is_decided_in_this_method": true, "net_moment_μB_per_formula_unit": 0.0, "dimensions_of_bonding": 3, "is_polar": false, "nearest_neighbours_Å": {"Sr–Ca": 4.12, "Sr–Sr": 4.12, "Sr–La": 4.14}, "neighbours": {"Sr1": "3 Ca (1 at 4.12 and 2 at 4.18 Å), 8 Sr at 4.12 to 4.37 Å and 1 La at 4.18 Å [cuboctahedron]", "Sr2": "8 Sr at 4.14 to 4.30 Å, 1 La at 4.17 Å and 3 Ca (2 at 4.25 and 1 at 4.26 Å) [cuboctahedron]", "Sr3": "7 Sr at 4.12 to 4.30 Å, 3 Ca (1 at 4.18 and 2 at 4.19 Å) and 2 La at 4.19 Å [cuboctahedron]", "Sr4": "2 La at 4.14 Å, 9 Sr at 4.14 to 4.37 Å and 1 Ca at 4.30 Å [cuboctahedron]", "Ca": "10 Sr at 4.12 to 4.30 Å and 2 Ca at 4.13 Å [cuboctahedron]", "La": "12 Sr at 4.14 to 4.19 Å [cuboctahedron]"}, "energy_above_that_mixture_meV_per_atom": 55}, "notes_on_the_results": {"notes": ["The formation energy is relative to fcc Sr (ferromagnetic in r²SCAN, unlike the real metal; the moments lower that metal by about 8 meV per Sr atom), fcc Ca and double hcp La.", "In its magnetic order, a distortion strains the crystal by up to 0.4% and shifts atoms by up to 0.01 Å, which is averaged out in the structure that is given."]}, "run_times": {"relaxation_and_ground_state": ["The learned potential PET-MAD, first guess at the structure, which DFT may not use (11 atoms): 13 s on 4 vCPUs (AMD EPYC).", "r²SCAN single point (11 atoms, 16 k-points, spin-polarised): 54 s on 4 vCPUs (AMD EPYC).", "r²SCAN single point, 12 runs (light settings): from 10 s (11 atoms, 100 k-points) to 1.7 min (22 atoms, 50 k-points, spin-polarised) on 16 vCPUs (AMD EPYC), summing to 9.4 min.", "r²SCAN relaxation, 4 runs (spin-polarised): from 78 s (11 atoms, 80 k-points, 6 steps) to 4.8 min (22 atoms, 36 k-points, 9 steps) on 16 vCPUs, summing to 12 min.", "r²SCAN single point with band energies (22 atoms, 100 k-points, bands at 160 k-points, spin-polarised): 5.4 min on 16 vCPUs (AMD EPYC).", "Together these used 7.4 vCPU-hours."]}}